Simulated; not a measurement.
{"formula": "CuTi3V2(PO4)6", "space_group": "P1", "property": "band gap and magnetic moments under pressure", "method": {"name": "r²SCAN+U (U = 1.4 eV on Ti and 1 eV on V), from cells of slightly less and more volume with the shape and atoms relaxed, at 0 K", "program": "dft", "known_error": "In our tests of r²SCAN on nine mostly stiff crystals without moments, the gap's dE/d ln V was on average 1.0 eV from the measured one and its dE/dP 7 meV per GPa, though a soft crystal's error per GPa can be many times that, and those tests say nothing of a magnet's slopes."}, "notes": ["The remaining notes are on the crystal's structure and ground state.", "r²SCAN binds monovalent Cu in oxides too weakly against divalent Cu and the metal, by about 0.1 eV for each Cu atom in our test against measurement. So it makes Cu₂O unstable against CuO and Cu, though the real one is stable.", "r²SCAN+U can choose the wrong magnetic order, or give one to a crystal that really has none."], "caution": "Some of these results are doubtful; see the notes after them.", "structure": {"cell": {"a": 8.427, "b": 8.448, "c": 8.505, "alpha": 60.87, "beta": 60.56, "gamma": 61.27}, "sites": [["Cu", "1a", 0, 0, 0], ["Ti", "1a", 0.2846, 0.2809, 0.2928], ["Ti", "1a", 0.4946, 0.4939, 0.5066], ["Ti", "1a", 0.7874, 0.7836, 0.7971], ["V", "1a", 0.1416, 0.1354, 0.1496], ["V", "1a", 0.6405, 0.6374, 0.6494], ["P", "1a", 0.0979, 0.6813, 0.4042], ["P", "1a", 0.1887, 0.5961, 0.9054], ["P", "1a", 0.3904, 0.0913, 0.6943], ["P", "1a", 0.6033, 0.8912, 0.1937], ["P", "1a", 0.6849, 0.3911, 0.1067], ["P", "1a", 0.8926, 0.1886, 0.6066], ["O", "1a", 0.0222, 0.646, 0.8412], ["O", "1a", 0.0558, 0.1915, 0.4094], ["O", "1a", 0.101, 0.8711, 0.2487], ["O", "1a", 0.143, 0.5169, 0.3412], ["O", "1a", 0.1664, 0.7445, 0.9666], ["O", "1a", 0.1961, 0.3971, 0.0647], ["O", "1a", 0.228, 0.0888, 0.8858], ["O", "1a", 0.2489, 0.6196, 0.4915], ["O", "1a", 0.3311, 0.1334, 0.5302], ["O", "1a", 0.3852, 0.5661, 0.7409], ["O", "1a", 0.4055, 0.0517, 0.2037], ["O", "1a", 0.4691, 0.2481, 0.6396], ["O", "1a", 0.5251, 0.3227, 0.1474], ["O", "1a", 0.5517, 0.8958, 0.7118], ["O", "1a", 0.5727, 0.7311, 0.3915], ["O", "1a", 0.615, 0.4754, 0.2625], ["O", "1a", 0.6452, 0.8243, 0.0334], ["O", "1a", 0.7005, 0.5513, 0.9096], ["O", "1a", 0.7321, 0.3845, 0.5715], ["O", "1a", 0.7611, 0.9505, 0.1595], ["O", "1a", 0.8262, 0.022, 0.6589], ["O", "1a", 0.876, 0.2381, 0.1091], ["O", "1a", 0.8984, 0.6972, 0.5642], ["O", "1a", 0.9494, 0.1711, 0.7551]], "relaxed_in": "r²SCAN+U (U = 1.4 eV on Ti and 1 eV on V)", "starting_structure": "a calculated one from the Materials Project"}, "values": {"gap_slope_with_pressure_meV_per_GPa": 1.7, "gap_slope_with_log_volume_eV": -0.23, "least_direct_gap_slope_with_log_volume_eV": -0.26, "log_moment_slope_with_log_volume": 0.08, "hydrostatic_bulk_modulus_GPa": 133}, "ground_state": {"method": "r²SCAN+U", "program": "dft", "energy_above_hull_meV_per_atom": 68, "band_gap_eV": 0.47, "magnetic_order": "ferrimagnetic", "kind_of_order_is_decided_in_this_method": false}, "notes_on_the_results": {"notes": ["With 2% less and more volume (steps of 0.02 in ln V), and the shape and atoms relaxed, in the same magnetic order, the pressure changes by +2.73 and −2.58 GPa, which is a bulk modulus of 133 GPa. Each 1% of volume changes a by 0.37%, b by 0.38% and c by 0.42%, and the angles too.", "The r²SCAN+U gap changes by +4 meV when squeezed and by −5 meV when stretched, so dE/d ln V is −0.23 eV and dE/dP is 1.7 meV per GPa.", "The least direct gap changes by +5 meV when squeezed and by −6 meV when stretched, so its dE/d ln V is −0.26 eV and its dE/dP is 2.0 meV per GPa.", "The integral of the spin density's size, which is 0.20 μB per atom, changes by −0.16% when squeezed and by +0.15% when stretched, so d ln m/d ln V is 0.08. The net moment doesn't change.", "A slope of under 1 eV in the volume is within the method's error, so even its sign is unsure.", "The remaining notes are on the crystal's structure and ground state.", "The crystal's relaxation began in space group R3 with 36 atoms in the primitive cell, and didn't keep that symmetry.", "The magnetic order is undecided, since the lowest states are too close to rank with confidence.", "The crystal has moments on Cu, which has no U, and in our tests on such compounds the gap in r²SCAN+U was typically a third of HSE06's."]}, "run_times": {"this_property": ["r²SCAN+U relaxation in a fixed cell, 11 runs (36 atoms, 5×5×5 k-mesh, spin-polarised): from 4.7 min (5 steps) to 11 min (7 steps) on 16 vCPUs, summing to 82 min.", "r²SCAN+U single point with band energies, 3 runs (36 atoms, 5×5×5 k-mesh, bands at 51 k-points, spin-polarised): 1.9 to 3.8 min each on 16 vCPUs, summing to 7.6 min.", "Together these used 24 vCPU-hours."]}}